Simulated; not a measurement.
{"formula": "Li4P2S6", "space_group": "P-3m1", "property": "point defect", "of": {"defect": "Br on S's site", "site": ["S", "6i", 0.2253, 0.7747, 0.2392]}, "method": {"name": "DD-RSH-CAM supercell at one k-point, with the atoms held where r²SCAN left them after a search in PBEsol, and corrected for its size", "program": "VASP 6.6.1, with our DFT code for the band gap and the permittivities, and pydefect 0.10.1 for the correction", "known_error": "Seventeen donors' levels were 0.19 eV from measured ones on average, but the six deeper than 0.1 eV were 0.4 off and the worst 1.7."}, "notes": ["Charges from +1 to −1 were calculated, in a supercell of 72 atoms whose images lie 10.5 Å apart. There, at one mean-value k-point, away from Γ, VASP relaxed twelve defect structures with PBEsol, and then, with r²SCAN, the best at each charge that the defect held. A relaxation stops, often at its first step in the second functional, once it is predicted to gain under 4 meV more in the first or 8 meV in the second, and that gain is counted. One that runs out of steps may have up to 50 meV left. The size correction (after Kumagai and Oba) uses a static permittivity of 9.2 to 11.3 by axis. Of three sites it is on the one that is lowest at a charge of +1, by 0.02 and 0.02 eV in PBEsol. Its other charges were started only there, and on another site its levels may differ.", "Only the nearest neighbours are listed, so longer bonds may be left out.", "The remaining notes are on the crystal's structure and ground state.", "The gap in r²SCAN is typically 20 to 30% too narrow, by our tests."], "caution": "Some of these results are doubtful; see the notes after them.", "structure": {"cell": {"a": 10.541, "c": 6.608}, "sites": [["Li", "6g", 0.3331, 0, 0], ["Li", "6h", 0.3335, 0, 0.5], ["P", "2c", 0, 0, 0.3302], ["P", "2d", "1/3", "2/3", 0.1654], ["P", "2d", "1/3", "2/3", 0.8239], ["S", "6i", 0.1082, 0.8918, 0.7412], ["S", "6i", 0.2253, 0.7747, 0.2392], ["S", "6i", 0.4416, 0.5584, 0.7534]], "relaxed_in": "r²SCAN", "starting_structure": "a calculated one from the Materials Cloud three-dimensional crystals database, as copied in the data set Massive Atomic Diversity"}, "values": {"host_band_gap_eV": 4.42, "stable_charges": [1, 0, -1], "transition_levels": [{"charges": "+1/0", "above_valence_band_eV": 2.39, "below_conduction_band_eV": 2.03}, {"charges": "0/-1", "above_valence_band_eV": 2.63, "below_conduction_band_eV": 1.8}]}, "ground_state": {"method": "r²SCAN", "program": "our DFT code", "energy_above_hull_meV_per_atom": 0, "magnetic_order": "none"}, "notes_on_the_results": {"notes": ["VASP then ran DD-RSH-CAM on three of the defect's structures and on the perfect cell, with the atoms held. Those are the states that were stable in r²SCAN or might become so, and the hybrid hasn't tested any other charge. The valence-band top is the perfect cell's highest level, moved by r²SCAN's step from its k-point to the true top, and the gap of 4.4 eV is DD-RSH-CAM's by our DFT code. DD-RSH-CAM's share of exact exchange falls from 100% at short range to 20% at long range, which is the inverse of the crystal's electronic permittivity, and is half way between at 0.4 Å.", "As the Fermi level rises through the gap, the defect's charge goes from +1 to 0, then −1. (+1/0) lies 2.39 eV above the valence-band top and 2.03 eV below the conduction-band bottom. (0/−1) lies 2.63 eV above the valence-band top and 1.80 eV below the conduction-band bottom.", "Counting from the valence-band top, the study from r²SCAN's energies, in HSE06's gap of 3.7 eV, has (+1/0) at 1.93 eV; (0/−1) at 2.34 eV. That puts (+1/0) 1.80 eV and (0/−1) 1.39 eV below HSE06's conduction-band bottom.", "At a charge of +1, it has 1 P at 2.33 Å and 2 Li at 2.76 to 2.80 Å, where S had 1 P at 2.03 Å and 2 Li at 2.59 Å. At a charge of 0, with one unpaired electron and 67% of the atoms' spin on one P and one Br, it has 4 Li at 2.60 Å and 1 P at 2.72 Å, where S had 1 P at 2.03 Å and 4 Li at 2.59 to 2.68 Å, and lies 0.4 Å off the site. At a charge of −1, it has 4 Li at 2.46 to 2.55 Å and 1 P at 2.92 Å, where S had 1 P at 2.03 Å and 3 Li at 2.59 to 2.68 Å, and lies 0.7 Å off the site.", "The charge 0 is stable by only 0.12 eV, which is within this method's error, so it may not be stable at all.", "The remaining notes are on the crystal's structure and ground state.", "Learned potentials relaxed some other structures of this formula and put them higher, and DFT didn't calculate them, so one may still be lower."]}, "run_times": {"this_property": ["Our DFT code, r²SCAN DFPT permittivity and Born charges with their ground state (36 atoms, 18 k-points, further k-points of its own for the field's response): 36 s on 16 vCPUs (AMD EPYC).", "Our DFT code, RPA@r²SCAN dielectric matrix at one q-point with its ground state (36 atoms, 2 k-points, 2,653 empty bands, 100 eV screening cutoff): 5.5 min on 16 vCPUs (Intel Xeon).", "Our DFT code, DD-RSH-CAM single point (36 atoms, 9 k-points): 69 s on 16 vCPUs (Intel Xeon).", "Our DFT code, DD-RSH-CAM's screened stand-in single point with band energies (36 atoms, 9 k-points, bands at 2 k-points): 2.0 min on 16 vCPUs (Intel Xeon).", "Our DFT code, r²SCAN single point (36 atoms, 18 k-points): 13 s on 4 vCPUs (Intel Xeon).", "Our DFT code, HSE06 single point with band energies (36 atoms, 9 k-points, bands at 2 k-points): 2.0 min on 16 vCPUs (Intel Xeon).", "Our DFT code, r²SCAN single point with band energies (36 atoms, 36 k-points, bands at 4 k-points): 13 s on 16 vCPUs (AMD EPYC).", "Our DFT code, r²SCAN DFPT Γ-point phonons, permittivity and Born charges with their ground state (36 atoms, 18 k-points, further k-points of its own for the field's response): 63 s on 16 vCPUs (Intel Xeon).", "pydefect, finite-size charge corrections, 13 runs: 2 to 3 s each on 4 vCPUs (AMD EPYC), summing to 30 s.", "Its runs, timed or not, include those on the perfect crystal, and the semilocal search for the defect's structures."]}}